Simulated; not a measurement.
{"material": "TiN(001) on MgAl₂O₄(001) (spinel structure)", "family": "metal films on oxides and halides", "design": {"metal": "TiN(001)", "substrate": "MgAl2O4(001)"}, "interface": "TiN(001) on MgAl₂O₄(001) (spinel structure)", "metal_structure": "rock salt", "model": "A clean film on a clean face, at 0 K. It is strained to a common cell with at least six of its atoms to a layer, and never to a smaller one or a multiple of that, even where the two lattices match, so it usually meets the face at many different sites. The work of adhesion is the work to part them, or twice the metal's surface energy if that is less. The contact angle follows from it by the Young–Dupré equation.", "method": "r²SCAN+rVV10 with PAW at 450 eV, in the DFT code. The learned potential PET-MAD searched for the face's reconstruction and the film's placing, and DFT relaxed the lowest that it found, with the ceramic's lower half held and the film's outer layers rigid. There is no dipole correction. The metal's surface energy is for the film's own strain, by r²SCAN+rVV10, with its own PAW datasets and a smooth cutoff centred on 510 eV. The crystal was strained in the plane as the film is, and its planes' spacing was relaxed. A slab of eight such planes, with one cell in the plane and so no room to reconstruct, was relaxed, and counted from that crystal. With no strain that method gives 1.77 J/m², against 1.78 at 450 eV in the DFT code. Each material's crystal, the ceramic's surface energy and an insulator's band edges were calculated once beforehand, and aren't among this design's timed runs. The crystals and edges are from the DFT code, and a surface energy whose method isn't given above is from the DFT code.", "check_against_measurements": {"summary": "The work of adhesion was compared with published wetting, mostly read at second hand (Harding 1970, Ogino 1973, Li 1992, Gladkikh 2015, and others). Nearly all is of liquid drops, whose works were divided by 0.78, the median ratio of the liquids' measured tensions to the calculated surface energies. On 46 pairs, changes were 0.73 J/m² off, against 0.84 for predicting none, but changes of substrate alone were no better than predicting none, and Fe, Co and Ni on silica came out about 1 J/m² too low. So the least change is supported only for a change of metal. A single contact angle, fitted to all pairs, does better, at 0.60. Pairs that reacted in the laboratory were left out, though some are allowed here, such as Ti on MgO. The angle was not scored, and the height and the barrier are unchecked. Three pairs that were found later, on Y₂O₃ and BaTiO₃, were missed by 0.4 to 0.6 J/m², and leave those figures nearly as they are. Only 16 of the listed crystals were compared, so the rest are unchecked, as are films of Sb, Bi and compounds.", "properties": {"work of adhesion": {"bar": "missed, with an error in a change of 0.73 J/m² where at most 0.45 was allowed, and 73% of signs right where 80% were needed", "least_change_taken_as_resolved": "0.8 J/m²"}}, "failed": {"a work of adhesion's change between two substrates": "an error in a change of 0.68 J/m², against a bar of 0.45 and 0.60 for predicting no change"}}, "warnings": ["This face is polar, so half of its outermost plane was moved to the slab's other side. A real one may be compensated otherwise.", "The film is perfectly ordered, and none of its elements is let gather at a face. Its contact angle is only formal."], "caution": "Some of these results are doubtful; see the notes after them.", "work_of_adhesion_J_per_m2": 2.38, "work_to_part_J_per_m2": 2.38, "work_to_part_before_sides_relax_J_per_m2": 2.65, "work_to_part_by_PET_MAD_J_per_m2": 1.74, "given_back_as_sides_relax_J_per_m2": {"film": 0.07, "ceramic": 0.2}, "contact_angle_degrees": 55, "metal_surface_energy_J_per_m2": 1.51, "ceramic_surface_energy_mean_of_both_faces_J_per_m2": 1.57, "first_layer_above_highest_ceramic_atom_angstrom": 2.08, "first_layer_to_nearest_ceramic_atom": {"N–Mg": {"least_angstrom": 2.17, "mean_angstrom": 3.16, "film_atoms": 8, "film_atoms_near_the_least": 2, "near_means_within_angstrom": 0.35}, "N–O": {"least_angstrom": 2.72, "mean_angstrom": 2.84, "film_atoms": 8, "film_atoms_near_the_least": 8, "near_means_within_angstrom": 0.35}, "N–Al": {"least_angstrom": 2.04, "mean_angstrom": 2.8, "film_atoms": 8, "film_atoms_near_the_least": 4, "near_means_within_angstrom": 0.35}, "Ti–Mg": {"least_angstrom": 3.07, "mean_angstrom": 3.16, "film_atoms": 8, "film_atoms_near_the_least": 8, "near_means_within_angstrom": 0.35}, "Ti–O": {"least_angstrom": 2.16, "mean_angstrom": 2.23, "film_atoms": 8, "film_atoms_near_the_least": 8, "near_means_within_angstrom": 0.35}, "Ti–Al": {"least_angstrom": 2.99, "mean_angstrom": 3.01, "film_atoms": 8, "film_atoms_near_the_least": 8, "near_means_within_angstrom": 0.35}}, "in_the_top_angstrom_of_a_cell_of_the_bare_face": "8 O, 3 Mg and 4 Al", "area_angstrom2": 65.1, "film_principal_strains": [-0.045, -0.045], "angle_as_laid_between_film_shortest_in_plane_bond_and_face_shortest_repeat_degrees": 0.0, "k_mesh": [3, 3, 1], "electron_barrier_with_HSE06_edges_eV": 2.07, "ceramic_HSE06_gap_on_its_mesh_eV": 7.25, "barrier_range_over_the_middle_atoms_eV": 0.47, "barrier_definition": "The bulk's HSE06 conduction edge, lined up on the electrostatic potential at the slab's middle atoms, less the slab's r²SCAN+rVV10 Fermi level. The range is the span of those atoms' line-ups. That span is between single sites of a thin, relaxed slab, and isn't the mean's error. In 173 test designs the innermost atoms alone moved the mean by at most about 0.25 eV.", "bulk_HSE06_and_r2SCAN_edges_seconds_on_16_CPUs": 7, "structure_relaxed_by_PET_MAD": {"cell_angstrom": [[5.706, 5.706, 0.0], [-5.706, 5.706, 0.0], [0.0, 0.0, 25.802]], "elements": ["Mg", "O", "O", "O", "O", "Al", "Al", "Al", "Al", "O", "O", "O", "O", "Mg", "Mg", "O", "O", "O", "O", "Al", "Al", "Al", "Al", "O", "O", "O", "O", "Mg", "Mg", "O", "O", "O", "O", "Al", "Al", "Al", "Al", "O", "O", "O", "O", "Mg", "Mg", "O", "O", "O", "O", "Al", "Al", "Al", "Al", "O", "O", "O", "O", "Mg", "Ti", "Ti", "Ti", "Ti", "Ti", "Ti", "Ti", "Ti", "N", "N", "N", "N", "N", "N", "N", "N", "Ti", "Ti", "Ti", "Ti", "Ti", "Ti", "Ti", "Ti", "N", "N", "N", "N", "N", "N", "N", "N", "Ti", "Ti", "Ti", "Ti", "Ti", "Ti", "Ti", "Ti", "N", "N", "N", "N", "N", "N", "N", "N", "Ti", "Ti", "Ti", "Ti", "Ti", "Ti", "Ti", "Ti", "N", "N", "N", "N", "N", "N", "N", "N"], "positions_angstrom": [[-1.418, 1.421, 5.718], [-0.004, 11.315, 5.502], [0.004, 5.427, 5.536], [-0.007, 8.838, 5.535], [0.0, 2.95, 5.5], [-1.391, 9.968, 5.802], [-1.378, 4.291, 5.783], [1.39, 4.299, 5.802], [1.378, 9.973, 5.784], [2.936, 5.534, 5.738], [-2.94, 5.535, 5.719], [2.767, 3.025, 5.738], [-2.769, 3.024, 5.719], [-0.001, 7.133, 6.464], [1.419, 1.432, 5.716], [1.6, 4.295, 7.634], [-4.114, 4.265, 7.608], [4.105, 4.264, 7.634], [-1.593, 4.294, 7.608], [-2.83, 8.56, 7.757], [2.826, 8.565, 7.715], [-2.826, 5.7, 7.714], [2.828, 5.705, 7.757], [-1.541, 7.128, 7.762], [4.064, 7.136, 7.731], [-4.065, 7.128, 7.731], [1.539, 7.137, 7.762], [-0.0, 9.986, 8.686], [-0.0, 4.28, 8.686], [-2.849, 8.338, 9.638], [2.851, 8.431, 9.592], [-2.848, 5.834, 9.591], [2.85, 5.928, 9.637], [-4.29, 7.108, 9.599], [1.412, 7.16, 9.643], [-1.41, 7.106, 9.641], [-1.414, 1.452, 9.597], [-0.013, 2.68, 9.798], [0.013, 8.395, 9.822], [-0.014, 5.87, 9.82], [0.014, 0.172, 9.797], [2.86, 5.691, 11.603], [-2.852, 4.28, 10.761], [-1.287, 7.194, 11.667], [-1.285, 1.365, 11.66], [1.289, 1.487, 11.658], [1.292, 7.07, 11.662], [-0.023, 5.682, 11.685], [0.031, 11.397, 11.672], [0.028, 8.584, 11.685], [-0.027, 2.867, 11.671], [1.328, 4.277, 11.78], [1.216, 9.989, 11.776], [-1.323, 9.988, 11.78], [-1.212, 4.276, 11.775], [2.852, 2.872, 11.603], [1.455, 12.823, 13.94], [1.464, 9.989, 13.92], [-1.457, 15.692, 13.919], [-1.447, 12.857, 13.94], [-1.423, 9.988, 13.952], [4.258, 12.823, 13.941], [-4.25, 12.858, 13.944], [1.43, 15.692, 13.952], [2.858, 11.41, 13.831], [-2.849, 14.27, 13.832], [0.002, 14.258, 13.762], [0.006, 11.422, 13.761], [0.006, 8.553, 13.761], [0.003, 17.128, 13.76], [-2.849, 11.414, 13.795], [2.858, 14.266, 13.796], [2.854, 14.266, 15.985], [2.854, 11.41, 16.017], [0.001, 17.118, 15.982], [0.001, 14.265, 15.983], [0.001, 11.412, 15.982], [0.0, 8.56, 15.982], [-2.852, 14.266, 16.017], [-2.852, 11.41, 15.985], [1.427, 12.838, 16.038], [1.426, 9.984, 16.04], [-1.422, 15.69, 16.039], [-1.423, 12.837, 16.038], [-1.423, 9.984, 16.054], [4.283, 12.838, 16.039], [-4.279, 12.837, 16.04], [1.427, 15.69, 16.054], [1.429, 12.838, 18.189], [1.429, 9.985, 18.189], [-1.424, 15.691, 18.189], [-1.424, 12.838, 18.189], [-1.424, 9.985, 18.189], [4.282, 12.838, 18.189], [-4.277, 12.838, 18.189], [1.429, 15.691, 18.189], [2.856, 11.412, 18.189], [-2.85, 14.265, 18.189], [0.003, 14.265, 18.189], [0.003, 11.412, 18.189], [0.003, 8.559, 18.189], [0.003, 17.118, 18.189], [-2.85, 11.412, 18.189], [2.856, 14.265, 18.189], [2.856, 14.265, 20.302], [2.856, 11.412, 20.302], [0.003, 17.118, 20.302], [0.003, 14.265, 20.302], [0.003, 11.412, 20.302], [0.003, 8.559, 20.302], [-2.85, 14.265, 20.302], [-2.85, 11.412, 20.302], [1.429, 12.838, 20.302], [1.429, 9.985, 20.302], [-1.424, 15.691, 20.302], [-1.424, 12.838, 20.302], [-1.424, 9.985, 20.302], [4.282, 12.838, 20.302], [-4.277, 12.838, 20.302], [1.429, 15.691, 20.302]]}, "structure_relaxed_by_DFT": {"cell_angstrom": [[5.706, 5.706, 0.0], [-5.706, 5.706, 0.0], [0.0, 0.0, 25.802]], "elements": ["Mg", "O", "O", "O", "O", "Al", "Al", "Al", "Al", "O", "O", "O", "O", "Mg", "Mg", "O", "O", "O", "O", "Al", "Al", "Al", "Al", "O", "O", "O", "O", "Mg", "Mg", "O", "O", "O", "O", "Al", "Al", "Al", "Al", "O", "O", "O", "O", "Mg", "Mg", "O", "O", "O", "O", "Al", "Al", "Al", "Al", "O", "O", "O", "O", "Mg", "Ti", "Ti", "Ti", "Ti", "Ti", "Ti", "Ti", "Ti", "N", "N", "N", "N", "N", "N", "N", "N", "Ti", "Ti", "Ti", "Ti", "Ti", "Ti", "Ti", "Ti", "N", "N", "N", "N", "N", "N", "N", "N", "Ti", "Ti", "Ti", "Ti", "Ti", "Ti", "Ti", "Ti", "N", "N", "N", "N", "N", "N", "N", "N", "Ti", "Ti", "Ti", "Ti", "Ti", "Ti", "Ti", "Ti", "N", "N", "N", "N", "N", "N", "N", "N"], "positions_angstrom": [[-1.418, 1.421, 5.718], [-0.004, 11.315, 5.502], [0.004, 5.427, 5.536], [-0.007, 8.838, 5.535], [0.0, 2.95, 5.5], [-1.391, 9.968, 5.802], [-1.378, 4.291, 5.783], [1.39, 4.299, 5.802], [1.378, 9.973, 5.784], [2.936, 5.534, 5.738], [-2.94, 5.535, 5.719], [2.767, 3.025, 5.738], [-2.769, 3.024, 5.719], [-0.001, 7.133, 6.464], [1.419, 1.432, 5.716], [1.6, 4.295, 7.634], [-4.114, 4.265, 7.608], [4.105, 4.264, 7.634], [-1.593, 4.294, 7.608], [-2.83, 8.56, 7.757], [2.826, 8.565, 7.715], [-2.826, 5.7, 7.714], [2.828, 5.705, 7.757], [-1.541, 7.128, 7.762], [4.064, 7.136, 7.731], [-4.065, 7.128, 7.731], [1.539, 7.137, 7.762], [0.0, 9.986, 8.686], [0.0, 4.28, 8.686], [-2.85, 8.338, 9.625], [2.849, 8.433, 9.583], [-2.85, 5.832, 9.583], [2.849, 5.927, 9.625], [-4.294, 7.107, 9.609], [1.409, 7.16, 9.65], [-1.411, 7.105, 9.65], [-1.414, 1.451, 9.609], [-0.012, 2.678, 9.772], [0.01, 8.392, 9.796], [-0.012, 5.873, 9.796], [0.011, 0.175, 9.773], [2.856, 5.684, 11.597], [-2.854, 4.28, 10.764], [-1.291, 7.192, 11.632], [-1.289, 1.366, 11.622], [1.288, 1.486, 11.622], [1.29, 7.072, 11.631], [-0.025, 5.676, 11.669], [0.027, 11.391, 11.656], [0.023, 8.588, 11.669], [-0.028, 2.873, 11.656], [1.327, 4.277, 11.742], [1.207, 9.989, 11.738], [-1.328, 9.987, 11.742], [-1.209, 4.275, 11.738], [2.848, 2.874, 11.598], [1.451, 12.813, 13.9], [1.465, 9.986, 13.883], [-1.467, 15.689, 13.883], [-1.453, 12.862, 13.9], [-1.422, 9.986, 13.921], [4.251, 12.813, 13.902], [-4.253, 12.862, 13.902], [1.421, 15.689, 13.921], [2.852, 11.41, 13.81], [-2.854, 14.266, 13.81], [-0.0, 14.255, 13.706], [-0.002, 11.421, 13.706], [-0.002, 8.55, 13.706], [-0.0, 17.126, 13.706], [-2.854, 11.411, 13.764], [2.852, 14.264, 13.764], [2.852, 14.271, 15.939], [2.852, 11.414, 15.974], [0.005, 17.116, 15.92], [0.004, 14.266, 15.92], [-0.006, 11.41, 15.92], [-0.006, 8.559, 15.92], [-2.854, 14.261, 15.974], [-2.854, 11.404, 15.939], [1.424, 12.837, 16.019], [1.423, 9.985, 16.025], [-1.425, 15.691, 16.025], [-1.425, 12.838, 16.019], [-1.426, 9.985, 16.042], [4.281, 12.837, 16.02], [-4.282, 12.839, 16.02], [1.424, 15.691, 16.042], [1.426, 12.838, 18.184], [1.426, 9.984, 18.184], [-1.428, 15.69, 18.184], [-1.428, 12.838, 18.184], [-1.428, 9.984, 18.184], [4.278, 12.838, 18.184], [-4.281, 12.838, 18.184], [1.426, 15.69, 18.184], [2.852, 11.411, 18.184], [-2.854, 14.264, 18.184], [-0.001, 14.264, 18.184], [-0.001, 11.411, 18.184], [-0.001, 8.558, 18.184], [-0.001, 17.117, 18.184], [-2.854, 11.411, 18.184], [2.852, 14.264, 18.184], [2.852, 14.264, 20.296], [2.852, 11.411, 20.296], [-0.001, 17.117, 20.296], [-0.001, 14.264, 20.296], [-0.001, 11.411, 20.296], [-0.001, 8.558, 20.296], [-2.854, 14.264, 20.296], [-2.854, 11.411, 20.296], [1.426, 12.838, 20.296], [1.426, 9.984, 20.296], [-1.428, 15.69, 20.296], [-1.428, 12.838, 20.296], [-1.428, 9.984, 20.296], [4.278, 12.838, 20.296], [-4.281, 12.838, 20.296], [1.426, 15.69, 20.296]]}, "notes_on_the_results": {"warnings": ["To fit the cell, the film's area is reduced by over 5%. The metal's surface energy is that strained film's. The comparison with measurements used unstrained ones, so it doesn't test this one.", "The work to part, the contact angle and any cap on the work of adhesion are the strained film's too. A thick film or a drop would shed the strain, and its values would need a less strained cell."]}, "run_times": ["search of a film's placings with PET-MAD (120 atoms): 79 s on 16 vCPUs (AMD EPYC).", "r²SCAN+rVV10 relaxation of a slab, 5 runs (56 to 120 atoms): 38 to 215 s each on 16 vCPUs (AMD EPYC).", "r²SCAN+rVV10 levels of a slab (120 atoms): 54 s on 16 vCPUs (AMD EPYC).", "r²SCAN+rVV10 relaxation of a metal's crystal and slab, 2 runs (16 atoms): 48 to 81 s each on 16 vCPUs (AMD EPYC, Intel Xeon)."]}